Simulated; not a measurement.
{"formula": "GaSn4Sb5", "space_group": "R3m", "property": "orbital make-up of the electronic states", "method": {"name": "r²SCAN+rVV10, with Löwdin's projections of the states", "program": "our DFT code", "known_error": "In our tests on 61 crystals, our DFT code and VASP agreed within 0.05 eV on a centre and 1 point on a share nine times in ten, but another choice of orbitals often changes a share by 10 to 60% of itself, and typically moves a centre by 0.1 eV, or by 0.3 for an early metal's d and 0.7 for a metal's p."}, "notes": ["Our DFT code projects the states on free atoms' orbitals, made orthogonal by Löwdin's method, and our own script averages over energy, so counts and shares are approximate.", "A shell's centre is the mean energy of the middle 80% of its filled states, over all its element's atoms, and its marks are the means around their 10% and 90% points. Its count includes its share of the bonds, so a formally empty shell has one too.", "Energies are from the valence-band top, and states are counted down to −17 eV. A shell may have gaps between its marks, so its centre is a mean and needn't be a level. Weight in a distant band can pull a mark far out, and the centre too.", "The shares of the highest filled and the lowest empty state are means over any states that are degenerate with them. Those within 0.3 eV can differ, since a flatter band nearby can outweigh that state.", "The rest of the states lies in shells that aren't named, such as most elements' outer s, or in no orbital, as between the atoms.", "These states are calculated without spin–orbit coupling, which would split Sb 5p and Sn 5p, and could mix or swap the make-up of the band edges.", "The remaining notes are on the crystal's structure and ground state.", "With spin–orbit coupling a gap in r²SCAN+rVV10 is usually too narrow, so it needn't be nearer the real one than the gap without."], "caution": "The crystal's structure or ground state is in some doubt; see the notes after the results.", "structure": {"cell": {"a": 4.349, "c": 68.776}, "sites": [["Ga", "3a", 0, 0, 0], ["Sn", "3a", 0, 0, 0.1952], ["Sn", "3a", 0, 0, 0.3871], ["Sn", "3a", 0, 0, 0.608], ["Sn", "3a", 0, 0, 0.8004], ["Sb", "3a", 0, 0, 0.1543], ["Sb", "3a", 0, 0, 0.3461], ["Sb", "3a", 0, 0, 0.5477], ["Sb", "3a", 0, 0, 0.7397], ["Sb", "3a", 0, 0, 0.962]], "relaxed_in": "r²SCAN+rVV10", "starting_structure": "a calculated one from the Alexandria database"}, "values": {"filled_shells": {"Ga 4s": {"electrons_per_atom": 1.2, "centre_eV": -7.23, "lower_mark_eV": -11.0, "upper_mark_eV": -3.5}, "Ga 4p": {"electrons_per_atom": 2.0, "centre_eV": null, "lower_mark_eV": null, "upper_mark_eV": -1.4}, "Sn 5s": {"electrons_per_atom": 1.6, "centre_eV": -7.12, "lower_mark_eV": -10.7, "upper_mark_eV": -2.6}, "Sn 5p": {"electrons_per_atom": 2.4, "centre_eV": -3.02, "lower_mark_eV": null, "upper_mark_eV": -0.8}, "Sb 5s": {"electrons_per_atom": 1.6, "centre_eV": -9.44, "lower_mark_eV": -11.1, "upper_mark_eV": -4.9}, "Sb 5p": {"electrons_per_atom": 3.3, "centre_eV": -2.87, "lower_mark_eV": -6.8, "upper_mark_eV": -0.9}}, "shares_within_0.3_eV_of_the_valence_band_top_percent": {"Sb 5p": 53, "Sn 5p": 29, "Sn 5s": 7, "Ga 4p": 5, "Sb 5s": 3, "Ga 4s": 1, "the rest": 2}, "shares_within_0.3_eV_of_the_conduction_band_bottom_percent": {"Sb 5p": 38, "Sn 5p": 28, "Sn 5s": 18, "Sb 5s": 9, "Ga 4p": 1, "Ga 4s": 1, "the rest": 5}, "shares_of_the_highest_filled_state_percent": {"Sb 5p": 50, "Sn 5p": 28, "Sn 5s": 9, "Sb 5s": 5, "Ga 4p": 4, "Ga 4s": 2, "the rest": 2}, "shares_of_the_lowest_empty_state_percent": {"Sb 5p": 37, "Sn 5p": 29, "Sn 5s": 18, "Sb 5s": 10, "Ga 4p": 1, "the rest": 5}}, "ground_state": {"method": "r²SCAN+rVV10", "program": "our DFT code", "energy_above_hull_meV_per_atom": 125, "magnetic_order": "none"}, "notes_on_the_results": {"notes": ["Part of Ga 4p lies far down, among the s bands, which pull its lower mark down to −10.3 eV, and can pull its centre too, which comes out at −4.24 eV, so neither is given as a value.", "Part of Sn 5p lies far down, among the s bands, which pull its lower mark down to −9.0 eV, so that isn't given as a value.", "The remaining notes are on the crystal's structure and ground state.", "In r²SCAN+rVV10, a gap as narrow as this crystal's is often half the real one, or less."]}, "run_times": {"this_property": ["Our DFT code, r²SCAN+rVV10 single point with density of states (10 atoms, 8×8×8 k-mesh, 15×15×15 k-mesh for the density of states): 1.7 min on 16 vCPUs (AMD EPYC)."]}}